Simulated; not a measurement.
{"formula": "YIrAl", "space_group": "Pbcm", "property": "plasma frequency and Fermi velocity", "method": {"name": "r²SCAN", "program": "The DFT code and BoltzTraP2 26.3.1", "known_error": "In our tests on 28 metals, its plasma frequencies missed the measured ones by 13% in the median and were mostly too high, most of all in the magnets Fe and FeSn, at 1.7 and 2.6 times the measured."}, "notes": ["BoltzTraP2 interpolated the bands from 389 irreducible k-points. The sums over the Fermi surface are at 300 K, without spin–orbit coupling. The plasma frequency is Drude's, unscreened. All electrons are taken to have one mean free path λ, which isn't calculated. Correlations that make electrons heavier are left out."], "caution": "The crystal's structure or ground state is in some doubt; see the notes after the results.", "values": {"plasma_frequency_eV": 3.51, "rms_fermi_velocity_1e5_m_per_s": 4.02, "resistivity_times_mean_free_path_1e-16_ohm_m2": 17.7, "lowest_plasma_frequency_eV": 2.08, "highest_plasma_frequency_eV": 4.47, "resistivity_times_mean_free_path_along_best_axis_1e-16_ohm_m2": 11.8, "resistivity_times_mean_free_path_along_worst_axis_1e-16_ohm_m2": 43.1}, "structure": {"cell": {"a": 5.581, "b": 7.599, "c": 5.542}, "sites": [["Y", "4d", 0.1451, 0.0983, 0.25], ["Ir", "4d", 0.3411, 0.4741, 0.25], ["Al", "4c", 0.6, 0.25, 0]], "relaxed_in": "r²SCAN", "starting_structure": "a calculated one from the Open Quantum Materials Database"}, "ground_state": {"method": "r²SCAN", "program": "dft", "energy_above_hull_meV_per_atom": 25, "magnetic_order": "none"}, "notes_on_the_results": {"notes": ["The plasma frequency is 4.47 eV along b, 3.56 along c and 2.08 along a, with a root mean square of 3.51. On their own k-mesh, these sums have 0.57 states per eV and atom at the Fermi level.", "The resistivity times λ is 11.8 × 10⁻¹⁶ Ω m² along b, 16.3 along c and 43.1 along a, with a harmonic mean of 17.7.", "The remaining notes are on the crystal's structure and ground state.", "The crystal lies 25 meV per atom above another structure of this formula, one built by analogy with a form of CeIrAl, in space group Pnma."]}, "run_times": {"this_property": ["r²SCAN single point with band energies, 5 runs (12 atoms, 200 k-points): from 7 s (bands at 66 k-points) to 13 s (bands at 320 k-points) on 16 vCPUs (AMD EPYC), summing to 53 s.", "BoltzTraP2, band interpolation and Boltzmann transport, 3 runs (12 atoms, 6 bands): from 3 s (172 irreducible k-points) to 4 s (389 irreducible k-points) on 4 vCPUs (AMD EPYC), summing to 11 s.", "Together these used 15 vCPU-minutes."]}}